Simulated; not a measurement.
{"formula": "Au8ZnSn2", "space_group": "C2/m", "property": "Mössbauer parameters", "of": {"nucleus": "197Au"}, "method": {"name": "r²SCAN", "program": "dft", "known_error": "Those of linear gold(I) were 11 to 38% too small, and those of square-planar gold(III) up to 1.9 mm/s off, most of all where the measured one is near zero."}, "notes": ["Spin–orbit coupling is left out, which can move the gradients at and beside Au and Sn. In our tests it moved some heavy elements' by next to nothing, and Bi's in Bi₂Se₃ by over half."], "caution": "Some of these results are doubtful; see the notes after them.", "structure": {"cell": {"a": 14.263, "b": 4.303, "c": 8.086, "beta": 121.31}, "sites": [["Au", "4i", 0.1232, 0, 0.3829], ["Au", "4i", 0.177, 0, 0.9727], ["Au", "4i", 0.3036, 0, 0.7678], ["Au", "4i", 0.4732, 0, 0.1821], ["Zn", "2a", 0, 0, 0], ["Sn", "4i", 0.3595, 0, 0.3814]], "relaxed_in": "r²SCAN", "starting_structure": "a calculated one from the Alexandria database"}, "values": {"sites": {"Au1": {"isomer_shift_mm_per_s": null, "quadrupole_splitting_mm_per_s": 1.38, "Vzz_1e21_V_per_m2": 12.8, "asymmetry": 0.33, "Vzz_axis": "at 76° to its shortest bond (to Zn)"}, "Au2": {"isomer_shift_mm_per_s": null, "quadrupole_splitting_mm_per_s": 1.46, "Vzz_1e21_V_per_m2": 13.0, "asymmetry": 0.63, "Vzz_axis": "at 84° to its shortest bond (to Zn)"}, "Au3": {"isomer_shift_mm_per_s": null, "quadrupole_splitting_mm_per_s": -0.7, "Vzz_1e21_V_per_m2": -6.51, "asymmetry": 0.29, "Vzz_axis": "towards a neighbouring Au"}, "Au4": {"isomer_shift_mm_per_s": null, "quadrupole_splitting_mm_per_s": 1.04, "Vzz_1e21_V_per_m2": 9.51, "asymmetry": 0.44, "Vzz_axis": "at 52° to its shortest bond (to Zn)"}}}, "ground_state": {"method": "r²SCAN", "program": "dft", "energy_above_hull_meV_per_atom": 41, "magnetic_order": "none"}, "notes_on_the_results": {"notes": ["The parameters are for atoms at rest. Velocities are for the γ ray of 77.3 keV. The splitting has the sign of eQVzz, for the ground level's tabulated quadrupole moment Q of +547 mb (Stone, IAEA, INDC(NDS)-0833, 2021). A site's number counts its element's sites in the structure's order.", "At Au1 the isomer shift comes out as +1.83 mm/s.", "At Au2 the isomer shift comes out as +0.84 mm/s.", "At Au3 the isomer shift comes out as +0.10 mm/s.", "At Au3, a coarser mesh of k-points changes the quadrupole splitting by 0.05 mm/s.", "At Au4 the isomer shift comes out as +1.01 mm/s.", "By Löwdin's projections in the DFT code, Au1's d orbitals hold 9.72 electrons, and dxy + dx²−y² − (dxz + dyz)/2 − dz² is −0.06, with z along the axis of Vzz; Au2's d orbitals hold 9.75 electrons, and dxy + dx²−y² − (dxz + dyz)/2 − dz² is −0.01, with z along the axis of Vzz; Au4's d orbitals hold 9.73 electrons, and dxy + dx²−y² − (dxz + dyz)/2 − dz² is +0.02, with z along the axis of Vzz. These counts move charge from anions to cations, so they compare only between sites with like neighbours, and to about 0.03 electron. A positive imbalance makes Vzz more positive, but uneven p orbitals, which aren't counted, often outweigh it.", "The isomer shift is against a source in Pt, from the density at the nucleus by a straight line that is fitted to the measured shifts of 12 sites. It misses those by nearly a fifth of their range, so the shift isn't given as a value."]}, "run_times": {"this_property": ["r²SCAN single point with electric field gradients (11 atoms, 864 k-points): 54 s on 16 vCPUs (Intel Xeon).", "r²SCAN single point with electric field gradients on a coarser k-mesh as a check (11 atoms, 432 k-points): 1.7 min on 4 vCPUs (Intel Xeon).", "r²SCAN single point (11 atoms, 432 k-points): 23 s on 16 vCPUs (AMD EPYC).", "Together these used 27 vCPU-minutes."]}}